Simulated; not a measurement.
{"formula": "RbLiIn2I8", "space_group": "P-3", "property": "electric field gradients and quadrupole couplings", "method": {"name": "r²SCAN+rVV10", "program": "dft", "known_error": "In our tests on 74 crystals, 83 quadrupole couplings of various elements lay typically 10% from the measured ones, and within 25% four times in five, though small ones can be far off."}, "notes": ["The gradients are for atoms at rest. Vzz is the tensor's principal value of largest size. A coupling is the size of eQVzz/h, for the isotope's tabulated quadrupole moment Q (Stone, IAEA, INDC(NDS)-0833, 2021). A site's number counts its element's sites in the structure's order.", "Spin–orbit coupling is left out, which can move the gradients at and beside In and I. In our tests it moved some heavy elements' by next to nothing, and Bi's in Bi₂Se₃ by over half.", "The remaining notes are on the crystal's structure and ground state.", "The gap of a halide in r²SCAN+rVV10 is typically 25 to 35% too narrow, by our tests.", "With spin–orbit coupling a gap in r²SCAN+rVV10 is usually too narrow, so it needn't be nearer the real one than the gap without."], "structure": {"cell": {"a": 7.376, "c": 10.416}, "sites": [["Rb", "1a", 0, 0, 0], ["Li", "1b", 0, 0, 0.5], ["In", "2d", "1/3", "2/3", 0.2567], ["I", "2d", "1/3", "2/3", -0.0052], ["I", "6g", 0.0225, 0.3328, 0.669]], "relaxed_in": "r²SCAN+rVV10", "starting_structure": "a calculated one from the Alexandria database"}, "values": {"sites": {"Rb": {"Vzz_1e21_V_per_m2": -0.04, "asymmetry": 0.0, "isotope": "87Rb", "quadrupole_coupling_size_MHz": 0.129, "highest_NQR_line_MHz": 0.064}, "Li": {"Vzz_1e21_V_per_m2": 0.0}, "In": {"Vzz_1e21_V_per_m2": -0.34, "asymmetry": 0.0, "isotope": "115In", "quadrupole_coupling_size_MHz": 6.37, "highest_NQR_line_MHz": 1.06}, "I1": {"Vzz_1e21_V_per_m2": 53.9, "asymmetry": 0.0, "Vzz_axis": "along c (towards a neighbouring In)", "isotope": "127I", "quadrupole_coupling_size_MHz": 896, "highest_NQR_line_MHz": 269}, "I2": {"Vzz_1e21_V_per_m2": 54.0, "asymmetry": 0.09, "Vzz_axis": "towards a neighbouring In", "isotope": "127I", "quadrupole_coupling_size_MHz": 899, "highest_NQR_line_MHz": 269}}}, "ground_state": {"method": "r²SCAN+rVV10", "program": "dft", "energy_above_hull_meV_per_atom": 8, "magnetic_order": "none"}, "notes_on_the_results": {"notes": ["By Löwdin's projections, I1's p orbital along the axis of Vzz holds 1.51 electrons, and the two across it 1.91 each on average; I2's p orbital along the axis of Vzz holds 1.52 electrons, and the two across it 1.91 each on average. These counts move charge from anions to cations, so they compare only between sites with like neighbours, and to about 0.03 electron. In our tests such counts followed large changes of a gradient, but not always those of about 10%.", "At Li, Vzz is under 0.005 in size, and is counted as zero."]}, "run_times": {"this_property": ["r²SCAN+rVV10 single point with electric field gradients (12 atoms, 81 k-points): 42 s on 4 vCPUs (Intel Xeon).", "r²SCAN+rVV10 single point (12 atoms, 81 k-points): 33 s on 4 vCPUs (Intel Xeon).", "Together these used 5.0 vCPU-minutes."]}}